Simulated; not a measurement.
{"fragment": "MoH2Cp2", "formula": "MoC10H12", "abbreviations": {"Cp": "cyclopentadienyl, C5H5"}, "face": "Mo₃Si(110)", "about": "Part of a network of reactions for the thermal atomic layer deposition of Mo3Si on itself. The slab was cut from the crystal at rev-vdW-DF2's lattice (a = 4.891 Å), and is 6.7 Å thick, with its lowest 44% of atoms held and Si outermost. In rev-vdW-DF2 it had the lowest surface energy of 15 endings of 5 low-index faces that aren't polar, each in its smallest cell, at chemical potentials midway between those of the film's equilibria with its two neighbouring solids. In rev-vdW-DF2's tests of this slab with Cl, CO and an adatom, a finer k-mesh than the energies' moved an energy of adsorption by up to 0.008 eV (0.5%), a wider cell (where the site was the same) by 0.005 eV (0.3%), and more held layers by 0.05 eV (3.1%), where the percentages are of those energies' mean size.", "method": "Plane-wave PAW DFT. rev-vdW-DF2 made the structures and vibrations, from starts that learned potentials proposed, and r²SCAN+rVV10, optB88-vdW and RPBE are single points on those structures. optB88-vdW is close kin to rev-vdW-DF2, so their agreement shows little, and RPBE has no dispersion, so it binds large fragments too weakly. A star marks what is adsorbed. Each fragment is alone in its cell on a clean face, where a film that grows is crowded and rough. Energies are electronic, with no zero-point energy unless they say so. The slab is Mo72Si36, with its lowest 48 atoms held, in a cell of 2.03 nm² by 25 Å, with a dipole correction. Its k-mesh is 2×2 shifted for structures and 2×2 shifted for energies, which are extrapolated from a Gaussian smearing of 0.2 eV. Each energy had a search for lower electronic states. rev-vdW-DF2's also tested for a magnet, and the other methods have spin only where it found one. Free molecules and solids were relaxed in rev-vdW-DF2 too, in cells and meshes of their own, and each method has one cutoff for them and the slab. Atoms count as bonded within 1.22 times the sum of their covalent radii plus 0.1 Å, and hollows of different stacking aren't told apart. Wavenumbers are with the slab held still, so by the reduced mass the stretch of a bond to one of its atoms is too low, by up to about half where that atom is much the lighter.", "search": "The learned potential PET-MAD relaxed 112 starts, which were made by bringing the free molecule down onto the face, and as that could put its centre on the slab, 72 more that were docked. It then tried 96 changes to the lowest. Another learned potential relaxed 144 more starts. DFT relaxed 4 of the proposed structures.", "known_errors": ["Against 9 binding energies of H, O and small molecules on Ru, Rh and Ir, derived from measurements, the mean absolute error was 0.33 eV (29% of the mean size) in rev-vdW-DF2, 0.49 (43%) in r²SCAN+rVV10, 0.33 (29%) in optB88-vdW and 0.29 (25%) in RPBE. In rev-vdW-DF2, all of them were too strong. RPBE's error is mostly that of NH₃ and two alkanes, which it binds too weakly or not at all. In rev-vdW-DF2, 7 differences between them of over 0.2 eV (0.61 on average) were 25% off, and 100% had the right sign. So rev-vdW-DF2 missed our pass mark (0.2 eV and 25%, with differences under 50% off and 85% right in sign). Trends between faces are barely tested. No measured case had a halogen, a precursor or a large ligand, or was on Mo or a compound.", "In all 26 whole reactions that were checked against tabulated enthalpies (of metal halides, carbonyls and RuO₄), all four methods put the way from the gaseous precursor to the film too far uphill, by a mean 1.6 to 1.9 eV a molecule (47% to 57% of the mean size). Their spread doesn't show this error, and how it's shared among the steps is unknown.", "A random 75 early fragments were searched again, about three times as hard and from another seed. In rev-vdW-DF2 that found a state over 0.1 eV lower (3% of a mean formation energy) in 6 of them, by at most 0.8 eV. The larger ones among them had had about 50 to 65 starts on PET-MAD, where later ones have 112."], "first_starts_that_became_something_else_on_PET-MAD": {"MoCp2(H2)*": 4}, "adsorption_energy_eV": {"reaction": "MoH2Cp2(g) → MoH2Cp2*", "rev-vdW-DF2": -1.43, "r²SCAN+rVV10": -1.45, "optB88-vdW": -1.45, "RPBE": 0.24, "range": "1.69 eV, 148% of their mean size (0.02 eV without RPBE)", "signs": "differ, but only by RPBE's"}, "formation_energy_eV": {"reaction": "Mo(solid) + 10 CH4(g) → MoH2Cp2* + 14 H2(g)", "rev-vdW-DF2": 10.36, "r²SCAN+rVV10": 11.72, "optB88-vdW": 10.33, "RPBE": 13.36, "range": "3.03 eV, 26% of their mean size (1.39 eV without RPBE)", "signs": "agree"}, "desorption": {"about": "Whole, by detailed balance with an ideal gas, assuming that every collision sticks with no barrier, on 15 sites a nm². It may react sooner. The adsorbate's atoms vibrate harmonically on a rigid slab, with imaginary modes and those under 50 cm⁻¹ raised to that, which understates the entropy of what is loosely bound.", "°C": [200, 300, 400], "rev-vdW-DF2_zero_point_change_on_adsorbing_eV": -0.09, "free_energy_of_adsorption_at_10_Pa_eV": {"rev-vdW-DF2": [-0.12, 0.17, 0.45], "r²SCAN+rVV10": [-0.14, 0.15, 0.43], "optB88-vdW": [-0.13, 0.15, 0.43]}, "log10_rate_constant_per_s": {"rev-vdW-DF2": [2.5, 5.2, 7.0], "r²SCAN+rVV10": [2.3, 5.0, 6.8], "optB88-vdW": [2.3, 5.0, 6.9], "range": [0.2, 0.2, 0.2]}, "unbound_at_this_structure_or_too_weakly_bound_for_a_rate_in": ["RPBE"]}, "in_rev-vdW-DF2": {"bonded": "Mo to 1 Mo and 1 Si; C to 1 Mo; H to 1 Mo (×3)", "bonds_to_the_slab_Å": {"Mo1–Si(s)": [2.45], "Mo1–Mo(s)": [3.11], "C6–Mo(s)": [2.53], "H7–Mo(s)": [2.07], "H22–Mo(s)": [2.0], "H23–Mo(s)": [2.0]}, "own_bonds_Å": {"Mo1–C4": 2.42, "C2–C4": 1.46, "Mo1–C6": 2.2, "C4–C6": 1.45, "Mo1–C8": 2.42, "C6–C8": 1.45, "C2–C10": 1.37, "C8–C10": 1.46, "Mo1–C12": 2.37, "Mo1–C14": 2.33, "C12–C14": 1.43, "Mo1–C16": 2.34, "C14–C16": 1.43, "Mo1–C18": 2.33, "C16–C18": 1.43, "Mo1–C20": 2.37, "C12–C20": 1.42, "C18–C20": 1.43, "Mo1–H22": 1.85, "Mo1–H23": 1.85}, "bader_charge_e": -0.22, "bader_charges_e": {"Mo1": 1.09, "C2": -0.03, "C4": -0.15, "C6": -0.3, "C8": -0.15, "C10": -0.03, "C12": -0.11, "C14": -0.12, "C16": -0.13, "C18": -0.12, "C20": -0.1}, "work_function_eV": {"clean": 4.7, "with_it": 3.91}, "d_band_centre_of_the_bonded_atoms_when_clean_eV": -0.28, "largest_move_of_a_slab_atom_Å": 0.18, "wavenumbers_cm-1": "46 60 77 84 118 142 143 191 209 223 258 283 355 358 378 556 583 586 626 634 638 723 762 784 801 815 818 823 838 847 854 869 893 899 907 912 927 976 994 997 1002 1016 1046 1050 1092 1100 1115 1130 1190 1244 1262 1278 1326 1336 1355 1360 1408 1419 1489 2590 3078 3079 3094 3114 3134 3142 3144 3160 3170", "poses_and_their_eV_above_it_on_the_structures_mesh": [["Mo to 1 Mo and 1 Si; C to 1 Mo; H to 1 Mo (×3)", 0.0], ["Mo to 2 Mo and 2 Si; H to 1 Mo (×2)", 0.06], ["Mo to 2 Mo and 2 Si; C to 1 Mo; H to 1 Mo (×2); H to 1 Si", 0.16], ["H to 1 Si; H to 1 Mo", 0.21]], "structure_Å": "Mo1 0.00 0.00 2.10; C2 2.22 0.07 4.28; H3 2.45 -0.54 5.16; C4 2.24 -0.40 2.91; H5 2.68 -1.35 2.59; C6 2.07 0.73 2.03; H7 2.80 0.99 1.21; C8 1.49 1.73 2.90; H9 1.23 2.74 2.58; C10 1.77 1.36 4.28; H11 1.55 1.98 5.15; C12 -1.12 0.38 4.15; H13 -0.83 1.19 4.82; C14 -2.06 0.49 3.08; H15 -2.62 1.38 2.80; C16 -2.18 -0.79 2.46; H17 -2.86 -1.06 1.66; C18 -1.27 -1.67 3.12; H19 -1.11 -2.72 2.88; C20 -0.64 -0.95 4.18; H21 0.10 -1.35 4.87; H22 0.53 -1.63 1.40; H23 -0.61 1.60 1.40; Mo(s) 1.65 0.58 -0.46; Si(s) -0.98 -0.35 -0.11; Mo(s) 0.62 -2.34 -0.47; Mo(s) -0.99 2.19 -0.48"}, "run_times": ["a search for a fragment's poses with the learned potential PET-MAD (131 atoms): 2,001 s on 16 vCPUs (Intel Xeon).", "relaxations with a learned potential, and not DFT (131 atoms): 17 s on one shared H100.", "rev-vdW-DF2 relaxation of a slab, 5 runs (108 to 131 atoms): 55 to 1,196 s each on 16 vCPUs (AMD EPYC, Intel Xeon).", "rev-vdW-DF2 single point on a slab, with a search for lower electronic states, 4 runs (108 to 131 atoms): 33 to 678 s each on 16 vCPUs (AMD EPYC, Intel Xeon).", "r²SCAN+rVV10 single point on a slab, with a search for lower electronic states, 2 runs (108 to 131 atoms): 122 to 172 s each on 16 vCPUs (AMD EPYC).", "optB88-vdW single point on a slab, with a search for lower electronic states, 2 runs (108 to 131 atoms): 48 to 86 s each on 16 vCPUs (AMD EPYC).", "RPBE single point on a slab, with a search for lower electronic states, 2 runs (108 to 131 atoms): 31 to 55 s each on 16 vCPUs (AMD EPYC).", "rev-vdW-DF2 force constants of an adsorbate by finite differences in the DFT code, 4 runs (131 atoms): 887 to 2,999 s each on 16 vCPUs (AMD EPYC, Intel Xeon)."]}